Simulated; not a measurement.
{"formula": "Ca3Ag4Zn2", "space_group": "C2/m", "property": "optical response and colour of a metal", "method": {"name": "r²SCAN", "program": "dft", "known_error": "In our tests on 21 metals, its reflectance near 633 nm missed the measured one by 4 percentage points in the median, but by 19 to 28 in copper, TiN and AuAl₂, and in an earlier test by 38 in VN."}, "notes": ["The spectrum is that of independent particles, without local fields or spin–orbit coupling. The free electrons' damping isn't calculated, but taken as 0.1 eV. The transitions between bands are smeared by 0.1 eV, and their lifetimes, which would smooth peaks and dips, are left out.", "A reflectance is a flat surface's at normal incidence, and the colour is that of its mirror reflection in daylight. They and ε are means over polarisations. The film is free-standing and has that mean ε, and the sunlight is AM1.5G. The sphere is far smaller than the wavelength, and a value for a range is a mean over photon energy. The dip is the lowest clear local minimum from 390 to 750 nm, and its place is only rough.", "r²SCAN puts the filled d bands of Ag too high, so any transitions from them begin too low, in a true metal by some tenths of an eV.", "The lowest plasmon is taken as the first energy at which ε₁ rises through zero with an ε₂ under 2, or under 5 if that zero is sharp. The strongest peak of energy loss can lie far higher. Over 8 eV ε₁ often grazes zero, so the plasmon can be many eV wide, and another zero could have counted. Its energy hasn't been tested against measurement."], "values": {"unscreened_plasma_energy_of_free_electrons_eV": 4.83, "least_unscreened_plasma_energy_over_polarisations_eV": 3.87, "polarisation_of_plasmon_and_onset": "in the direction in which the crystal conducts best", "lowest_plasmon_eV": 9.1, "interband_onset_eV": null, "reflectance_percent": {"450 nm": 74, "550 nm": 75, "633 nm": 70, "650 nm": 70}, "permittivity_at_633_nm": {"ε1": -12, "ε2": 12}, "dip_in_reflectance": {"wavelength_nm": 680, "reflectance_percent": 69}, "interband_ε2": {"0.5 eV": 90, "0.75 eV": 40, "1 eV": 25, "1.25 eV": 19, "1.5 eV": 17, "2 eV": 11, "3 eV": 3.3, "5 eV": 3.8}, "plasmonic_quality_−ε1/ε2_at_633_nm": 1.0, "colour_CIELAB": {"L*": 89, "a*": -2, "b*": 0, "C*": 2}, "sunlight_absorbed_by_an_opaque_piece_percent": 25, "daylight_through_a_10_nm_film_percent": 35, "width_of_hyperbolic_range_eV": 0.0, "absorption_of_a_small_sphere_in_water_um2_per_um3": {"400 to 700 nm": 27, "700 to 1350 nm": 5.0}, "mean_interband_ε2_from_800_to_2500_nm": 33}, "structure": {"cell": {"a": 10.808, "b": 4.629, "c": 8.78, "beta": 111.64}, "sites": [["Ca", "2a", 0, 0, 0], ["Ca", "4i", 0.3575, 0, 0.313], ["Ag", "4i", 0.0908, 0, 0.416], ["Ag", "4i", 0.2765, 0, 0.9293], ["Zn", "4i", 0.3436, 0, 0.6738]], "relaxed_in": "r²SCAN", "starting_structure": "a calculated one from the Alexandria database"}, "ground_state": {"method": "r²SCAN", "program": "dft", "energy_above_hull_meV_per_atom": 21, "magnetic_order": "none"}, "notes_on_the_results": {"notes": ["The free electrons' plasma energy is 4.83 eV (5.6 along b, 4.8 at 11° from c and 3.9 at 33° from a). The plasmon is given for light polarised in the direction in which the crystal conducts best. That polarisation's ε₁ first rises through zero at 4.18 eV, but with an ε₂ of 2.3 that is too damped to count as a plasmon. With such a loss a zero counts only if its width is under a fifth of its energy, and this one's width is 1.44 eV. The lowest zero that is sharp, or has little loss, is the plasmon at 9.10 eV.", "Up to 8 eV, the mean ε₂ of the transitions between bands has a local peak of 3.9 at 5.3 eV. For light polarised in the direction in which the crystal conducts best, the ε₂ of the transitions between bands is already over 1 at 0.3 eV, the lowest energy that is looked at, so no onset is given. A clear window, in which it stays under 1 just above the plasmon, is looked for only where the plasmon lies under 5 eV.", "At 633 nm, by axis, ε is −18 + 11i at 24° from c, −18 + 10i along b and −1.6 + 15i at 45° from a. Depending on the polarisation, the reflectance runs from 51 to 80%, a contrast of 29 points.", "Between 0.5 and 5 eV, a small sphere of it in water absorbs with its most prominent peak at 3.40 eV, where its cross-section for each volume is 154 μm² per μm³ and ε is −3.3 + 2.0i for the polarisation that absorbs most. The sphere's plasmon needs ε₁ near −3.5 and a small ε₂.", "From 5.14 eV to 5.93 eV, ε₁ is negative for one polarisation and positive for another, and that is the widest of several such stretches. But to count as hyperbolic it has to be larger in size than ε₂ in both, and no such range is 0.05 eV wide. Within that stretch it comes nearest at 5.41 eV, where ε is −0.63 + 4.4i at 6° from c and 0.48 + 3.4i nearly perpendicular to the bc plane."]}, "run_times": {"this_property": ["r²SCAN single point with independent-particle optics (9 atoms, 288 k-points, 140 bands, k·p interpolation between the k-points): 3.2 min on 4 vCPUs (AMD EPYC)."]}}